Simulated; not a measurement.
{"formula": "K3PuO4(OH)2·2H2O", "space_group": "P2_1/c", "property": "effective masses", "method": {"name": "r²SCAN without spin–orbit coupling or phonons, as the bare bands' conductivity masses, averaged over each edge's carriers at 300 K", "program": "The DFT code and BoltzTraP2 26.3.1"}, "notes": ["A carrier's mass is the harmonic mean over directions.", "The distance to the next band is the least at one k-point, among the states within 0.1 eV of the edge.", "A density-of-states mass is that of one band with both spins which would hold as many carriers.", "The moments are held in their order, which a real crystal may have lost at 300 K. Another order, even of nearly the same energy, can halve or double a heavy mass.", "Values are capped at 50 mₑ. A heavier mass is only rough, and the interpolation's noise can make it far too light.", "In reality an actinide's 5f bands are much changed by spin–orbit coupling and by correlation, which are left out, so the figures for any edge that is made of them are only a rough guide.", "Coordinates of k are in the reciprocal axes of the conventional cell.", "The remaining notes are on the crystal's structure and ground state.", "A partly filled 5f shell has several states in r²SCAN, and a calculation can end in one that is up to 0.1 eV per atom above the lowest, with another gap and another ranking of the magnetic orders.", "r²SCAN puts the filled 5f levels of plutonium too high and the empty ones too low, so the real gap may be much wider than r²SCAN's, as it was by 1.5 to 2 eV in our tests of three dioxides.", "With spin–orbit coupling a gap in r²SCAN is usually too narrow, so it needn't be nearer the real one than the gap without.", "r²SCAN can choose the wrong magnetic order, or give one to a crystal that really has none."], "caution": "Some of these results are doubtful; see the notes after them.", "values": {"electron_mass_mₑ": 41, "electron_masses_by_direction_mₑ": {"along b": 26, "along c": 32, "normal to the bc plane": "over 50"}, "electron_density_of_states_mass_mₑ": 14, "effective_density_of_conduction_states_at_300_K_per_cm3": 1.3e+21, "conduction_bottom_at": "Γ", "distance_to_the_next_conduction_band_of_its_spin_eV": 0.0, "distance_to_the_conduction_bottom_of_the_other_spin_eV": 0.06, "hole_mass_mₑ": "over 50", "hole_masses_by_direction_mₑ": {"at 5° from [10−1]": "over 50", "along b": "over 50", "at 4° from [101]": "over 50"}, "hole_density_of_states_mass_mₑ": 30, "effective_density_of_valence_states_at_300_K_per_cm3": 4.2e+21, "valence_top_at": "zone-boundary point k = (0.5, 0, 0)", "distance_to_the_next_valence_band_of_its_spin_eV": 0.0, "distance_to_the_valence_top_of_the_other_spin_eV": 0.02}, "structure": {"cell": {"a": 7.774, "b": 8.332, "c": 7.693, "beta": 119.37}, "sites": [["K", "2a", 0, 0, 0], ["K", "4e", 0.4123, 0.1954, 0.4589], ["Pu", "2c", 0, 0, 0.5], ["O", "4e", 0.133, 0.1946, 0.5782], ["O", "4e", 0.1706, 0.5651, 0.9039], ["O", "4e", 0.2241, 0.604, 0.32], ["O", "4e", 0.4458, 0.5028, 0.6883], ["H", "4e", 0.1902, 0.7147, 0.3313], ["H", "4e", 0.3628, 0.5404, 0.5477], ["H", "4e", 0.4304, 0.5374, 0.3016]], "relaxed_in": "r²SCAN", "starting_structure": "a calculated one from the Materials Project"}, "ground_state": {"method": "r²SCAN", "program": "dft", "energy_above_hull_meV_per_atom": 0, "magnetic_order": "ferromagnetic", "kind_of_order_is_decided_in_this_method": false}, "notes_on_the_results": {"notes": ["Electrons, whose edge lies at Γ: 25.7 mₑ along b, 31.7 along c and 510 normal to the bc plane, with a harmonic mean of 41.4. Their density-of-states mass, that of one band with both spins which would hold as many carriers as all their valleys do, is 13.9 mₑ. At the edge's own wavevector, the next band of its spin lies 0.08 eV higher. Among the states within 0.1 eV of the edge, that vertical distance falls to zero. The other spin's edge lies about 0.06 eV higher.", "The valence band comes within 0.02 eV of its top at Γ too.", "Holes, whose edge lies at the zone-boundary point k = (0.5, 0, 0): 270 mₑ at 5° from [10−1], 410 along b and 710 at 4° from [101], with a harmonic mean of 400. Their band comes within 0.02 eV of that edge at Γ, where the gap counts as direct. Their density-of-states mass, that of one band with both spins which would hold as many carriers as all their valleys do, is 30.5 mₑ. Two bands of one spin meet at the edge. The other spin's edge lies about 0.02 eV lower.", "HSE06 puts a band edge in another valley, so the masses may differ from these.", "The interpolation failed our checks on a uniform k-mesh of 135 points, so these masses are from one of 360, with any finer points near the band edges.", "The remaining notes are on the crystal's structure and ground state.", "The ground state's moments on plutonium are the spins alone, without the orbital moments that spin–orbit coupling brings. The real moments on plutonium, and their order, may be quite different, or they may vanish.", "The magnetic order is undecided, since the lowest states are too close to rank with confidence."], "on_the_method": {"known_error": "We have no test on magnets or on bands as narrow as its electrons' and holes', whose masses depend strongly on the functional, and whose real carriers often hop as small polarons."}}, "run_times": {"this_property": ["r²SCAN single point with band energies, 11 runs (36 atoms, 90 k-points, spin-polarised): from 49 s (bands at 1 k-point) to 3.2 min (bands at 320 k-points) on 16 vCPUs (AMD EPYC), summing to 21 min.", "BoltzTraP2, band interpolation and Boltzmann transport, 2 runs (36 atoms, 24 bands): 6 s (90 irreducible k-points) and 13 s (724 irreducible k-points) on 4 vCPUs (AMD EPYC).", "Together these used 5.6 vCPU-hours."]}}